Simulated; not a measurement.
{"formula": "CsMg(NH)(NH2)", "space_group": "Pnma", "property": "refractive index and optical absorption", "method": {"name": "r²SCAN by independent particles, moved to HSE06's gap, without excitons, local fields, phonons or spin–orbit coupling", "program": "dft", "known_error": "In our tests on 54 crystals with direct gaps over 1.2 eV, it missed the refractive index measured below the gap by 3% on average, while Abbe numbers were about a quarter too high, and absorption near the edge was often only half the measured."}, "notes": ["Local fields would lower the index and the absorption most for light polarised perpendicular to its chains.", "The onsets share the error of HSE06's gap. In our tests on 150 semiconductors to which it gave 1 to 4 eV, HSE06 missed the measured gap by 0.3 eV on average, and was up to about 1 eV too narrow in ionic ones.", "The remaining notes are on the crystal's structure and ground state.", "The gap in r²SCAN is typically 20 to 30% too narrow, by our tests."], "values": {"refractive_index_at_long_wavelengths": 1.76, "electronic_permittivity": 3.09, "refractive_index_at_589_nm": 1.8, "refractive_index_at_589_nm_by_polarisation": {"along a": 1.78, "along b": 1.79, "along c": 1.84}, "birefringence_at_long_wavelengths": 0.045, "birefringence_at_589_nm": 0.063, "abbe_number": 22, "onset_of_direct_absorption_at_1_per_μm_eV": 3.34, "onset_above_band_gap_eV": 0.28, "onset_of_direct_absorption_at_10_per_μm_eV": 4.75, "direct_absorption_at_589_nm_per_μm": 0, "efficiency_of_an_ideal_solar_cell_0.5_μm_thick_by_direct_absorption_percent": 2.5}, "structure": {"cell": {"a": 10.003, "b": 3.761, "c": 10.344}, "sites": [["Cs", "4c", 0.1792, 0.25, 0.1201], ["Mg", "4c", 0.4856, 0.25, 0.8969], ["N", "4c", 0.0643, 0.25, 0.7909], ["N", "4c", 0.1031, 0.25, 0.4352], ["H", "4c", 0.2034, 0.25, 0.4171], ["H", "8d", 0.119, 0.0378, 0.8217]], "relaxed_in": "r²SCAN", "starting_structure": "a guess, made by putting other elements into another crystal's structure, and relaxing or resizing it with learned potentials"}, "ground_state": {"method": "r²SCAN", "program": "dft", "energy_above_hull_meV_per_atom": 0, "magnetic_order": "none"}, "notes_on_the_results": {"notes": ["Every transition is moved up by 0.72 eV, which makes the least direct gap 3.06 eV, as in HSE06. That is also its band gap.", "The transition across r²SCAN's least direct gap, at Γ, is forbidden or nearly so: its Kane energy 2|p|²/m is under 0.01 eV. The first transition at that point whose mean Kane energy is 1 eV or more lies 0.32 eV higher.", "Some polarisation reaches 1 per μm at 3.12 eV, and at 4.11 eV all of them do, a spread of 0.99 eV. By axis, it is first reached at 4.11 eV along a, 3.12 eV along b and 3.38 eV along c.", "Up to 10 eV, the mean ε₂, smoothed by 0.1 eV, has peaks of 1.3 at 4.9 eV, 2.1 at 6.0 eV, 2.9 at 6.8 eV and 2.6 at 8.1 eV.", "Sunlight (AM1.5G) offers 1.5 mA/cm² above the band gap of 3.06 eV, of which a film 500 nm thick on a mirror, with no reflection at its front, absorbs 1.0. With only the radiative loss of a perfect absorber with that gap, a film's efficiency would be 2.5%."]}, "run_times": {"this_property": ["HSE06 single point (28 atoms, 32 k-points): 21 s on 16 vCPUs (Intel Xeon).", "r²SCAN single point with independent-particle optics (28 atoms, 40 k-points, 20-point k-mesh for the optics, 148 bands, k·p interpolation between the k-points): 33 s on 4 vCPUs (AMD EPYC).", "r²SCAN single point with independent-particle optics (28 atoms, 40 k-points, 1 k-point for the optics, 40 empty bands): 13 s on 4 vCPUs (AMD EPYC).", "Together these used 8.7 vCPU-minutes."]}}